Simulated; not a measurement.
{"formula": "C8H12ClN3O", "space_group": "P-1", "property": "effective masses", "method": {"name": "r²SCAN+rVV10 without spin–orbit coupling or phonons, as the bare bands' conductivity masses, averaged over each edge's carriers at 300 K", "program": "The DFT code and BoltzTraP2 26.3.1"}, "notes": ["A carrier's mass is the harmonic mean over directions.", "The distance to the next band is the least at one k-point, among the states within 0.1 eV of the edge.", "A density-of-states mass gives the effective density of states at 300 K, and can lie under the conductivity mass where a band isn't parabolic.", "Values are capped at 50 mₑ. A heavier mass is only rough, and the interpolation's noise can make it far too light.", "Coordinates of k are in the reciprocal axes of the conventional cell.", "The remaining notes are on the crystal's structure and ground state.", "In a crystal of molecules, the gap in r²SCAN+rVV10 was typically 35 to 45% narrower than by G₀W₀ in our tests."], "values": {"electron_mass_mₑ": 6.5, "electron_masses_by_direction_mₑ": {"at 10° from a": 3.0, "at 2° from [011]": 14, "at 23° from [01−1]": 17}, "electron_density_of_states_mass_mₑ": 5.6, "effective_density_of_conduction_states_at_300_K_per_cm3": 3.3e+20, "conduction_bottom_at": "zone-boundary point k = (0.5, 0.5, 0.5)", "distance_to_the_next_conduction_band_eV": 0.02, "hole_mass_mₑ": 5.4, "hole_masses_by_direction_mₑ": {"along b": 2.1, "at 20° from [11−1]": 12, "at 26° from [101]": "over 50"}, "hole_density_of_states_mass_mₑ": 6.9, "effective_density_of_valence_states_at_300_K_per_cm3": 4.6e+20, "valence_top_at": "Γ", "distance_to_the_next_valence_band_eV": 0.21}, "structure": {"cell": {"a": 6.264, "b": 7.604, "c": 10.401, "alpha": 68.39, "beta": 81.06, "gamma": 90.9}, "sites": [["C", "2i", 0.0229, 0.2607, 0.4709], ["C", "2i", 0.0443, 0.2909, 0.5931], ["C", "2i", 0.1325, 0.7437, 0.3006], ["C", "2i", 0.1791, 0.7981, 0.5467], ["C", "2i", 0.1838, 0.2653, 0.2477], ["C", "2i", 0.3334, 0.8085, 0.3159], ["C", "2i", 0.3562, 0.8321, 0.4395], ["C", "2i", 0.3769, 0.2439, 0.8517], ["H", "2i", 0.0837, 0.3695, 0.1869], ["H", "2i", 0.1173, 0.7214, 0.2051], ["H", "2i", 0.1125, 0.1222, 0.2726], ["H", "2i", 0.1025, 0.2327, 0.993], ["H", "2i", 0.2006, 0.3441, 0.6021], ["H", "2i", 0.2004, 0.8164, 0.6425], ["H", "2i", 0.2007, 0.0178, 1.0004], ["H", "2i", 0.3465, 0.2833, 0.1876], ["H", "2i", 0.3469, 0.5123, 0.847], ["H", "2i", 0.4296, -0.0079, 0.8366], ["H", "2i", 0.5136, 0.879, 0.4517], ["H", "2i", 0.4646, 0.5085, 0.2864], ["O", "2i", 0.2059, 0.2942, 0.3737], ["N", "2i", 0.2269, 0.1607, 0.9666], ["N", "2i", 0.4078, 0.4317, 0.7921], ["N", "2i", 0.4896, 0.132, 0.7979], ["Cl", "2i", 0.2447, 0.7234, 0.9428]], "relaxed_in": "r²SCAN+rVV10", "starting_structure": "a measured one from the Crystallography Open Database"}, "ground_state": {"method": "r²SCAN+rVV10", "program": "dft", "energy_above_hull_meV_per_atom": 161, "magnetic_order": "none"}, "notes_on_the_results": {"notes": ["Holes, whose edge lies at Γ: 2.15 mₑ along b, 11.6 at 20° from [11−1] and 110 at 26° from [101], with a harmonic mean of 5.37. Their density-of-states mass, with all bands and valleys, is 6.94 mₑ. At the edge's own wavevector, the next band lies 0.32 eV lower. Among the states within 0.1 eV of the edge, that vertical distance falls to about 0.21 eV.", "The remaining notes are on the crystal's structure and ground state.", "Its volume ends 7% smaller than in the measured structure from which it began. The calculation leaves out thermal and zero-point expansion."], "on_the_method": {"known_error": "We have no test on crystals of molecules or on bands as narrow as its electrons' and holes', whose masses depend strongly on the functional, and whose real carriers often hop as small polarons."}}, "run_times": {"this_property": ["r²SCAN+rVV10 single point with band energies, 4 runs (50 atoms, 24 k-points): from 20 s (bands at 71 k-points) to 35 s (bands at 320 k-points) on 16 vCPUs (AMD EPYC), summing to 1.8 min.", "BoltzTraP2, band interpolation and Boltzmann transport (50 atoms, 5 bands, 329 irreducible k-points): 2 s on 4 vCPUs (AMD EPYC).", "Together these used 29 vCPU-minutes."]}}